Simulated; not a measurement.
{"formula": "Li3NpPu2Te6", "space_group": "C2/m", "property": "effective masses", "method": {"name": "r²SCAN+rVV10 without spin–orbit coupling or phonons, as the bare bands' conductivity masses, averaged over each edge's carriers at 300 K", "program": "The DFT code and BoltzTraP2 26.3.1", "known_error": "We have no test on magnets or on bands as narrow as its electrons', whose masses depend strongly on the functional, and whose real carriers often hop as small polarons."}, "notes": ["A carrier's mass is the harmonic mean over directions.", "The distance to the next band is the least at one k-point, among the states within 0.1 eV of the edge.", "The masses are averaged over magnetic domains.", "A density-of-states mass is that of one band with both spins which would hold as many carriers.", "The moments are held in their order, which a real crystal may have lost at 300 K. Another order, even of nearly the same energy, can halve or double a heavy mass.", "In reality an actinide's 5f bands are much changed by spin–orbit coupling and by correlation, which are left out, so the figures for any edge that is made of them are only a rough guide.", "Coordinates of k are in the reciprocal axes of the conventional cell.", "The remaining notes are on the crystal's structure and ground state.", "A partly filled 5f shell has several states in r²SCAN, and a calculation can end in one that is up to 0.1 eV per atom above the lowest, with another gap and another ranking of the magnetic orders.", "The ground state's moments on neptunium and plutonium are the spins alone, without the orbital moments that spin–orbit coupling brings. The real moments on neptunium and plutonium, and their order, may be quite different, or they may vanish.", "r²SCAN+rVV10 can choose the wrong magnetic order, or give one to a crystal that really has none."], "caution": "Some of these results are doubtful; see the notes after them.", "values": {"electron_mass_mₑ": 11, "electron_masses_by_direction_mₑ": {"along b": 7.7, "along a": 8.5, "normal to the ab plane": 26}, "electron_density_of_states_mass_mₑ": 12, "effective_density_of_conduction_states_at_300_K_per_cm3": 1e+21, "conduction_bottom_at": "zone-boundary point k = (0, 0, 0.5)", "distance_to_the_next_conduction_band_of_its_spin_eV": 0.0, "distance_to_the_conduction_bottom_of_the_other_spin_eV": 0.94, "hole_mass_mₑ": 0.67, "hole_masses_by_direction_mₑ": {"along b": 0.45, "at 2° from a": 0.54, "at 2° from the normal to the ab plane": 2.4}, "hole_density_of_states_mass_mₑ": 0.51, "effective_density_of_valence_states_at_300_K_per_cm3": 9.2e+18, "valence_top_at": "Γ", "distance_to_the_next_valence_band_of_its_spin_eV": 0.24, "distance_to_the_valence_top_of_the_other_spin_eV": 0.74}, "structure": {"cell": {"a": 7.691, "b": 13.266, "c": 7.446, "beta": 109.97}, "sites": [["Li", "2a", 0, 0, 0], ["Li", "4g", 0, 0.3337, 0], ["Np", "2d", 0, 0.5, 0.5], ["Pu", "4h", 0, 0.1668, 0.5], ["Te", "4i", 0.2514, 0, 0.7585], ["Te", "8j", 0.2475, 0.1668, 0.2402]], "relaxed_in": "r²SCAN+rVV10", "starting_structure": "a calculated one from the Alexandria database"}, "ground_state": {"method": "r²SCAN+rVV10", "program": "dft", "energy_above_hull_meV_per_atom": 1, "magnetic_order": "ferromagnetic", "kind_of_order_is_decided_in_this_method": false}, "notes_on_the_results": {"notes": ["The conduction band comes within 0.02 eV of its bottom at Γ too.", "HSE06 puts the conduction bottom at zone-boundary point k = (0.5, 0.5, −0.5), so the electrons' masses may differ from these.", "The gap of these bands, 0.36 eV, is well under HSE06's, 1.03, so their edges may be other states than the real ones, or have other shapes.", "The remaining notes are on the crystal's structure and ground state.", "The magnetic order is undecided, since an order that lay near or below parallel spins in rougher runs has no final run on this structure.", "In r²SCAN+rVV10, a gap as narrow as this crystal's is often half the real one, or less."]}, "run_times": {"this_property": ["r²SCAN+rVV10 single point with band energies, 6 runs (12 atoms, 5×5×5 k-mesh, spin-polarised): from 14 min (bands at 92 k-points) to 24 min (bands at 264 k-points) on 16 vCPUs (Intel Xeon), summing to 1.8 h.", "BoltzTraP2, band interpolation and Boltzmann transport (12 atoms, 11 bands, 624 irreducible k-points): 8 s on 4 vCPUs (AMD EPYC).", "Together these used 29 vCPU-hours."]}}